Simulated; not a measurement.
{"subject": "A step of wet etching: the Si–Ge bond of SiF₃–Ge(SiH₃)₃, attacked in water by HF, with 3 further water molecules", "context": "The cluster is a free molecule that stands for one site of SiGe, with no lattice to hold it. The etchant is met in dilute HF. Clusters and etchants are crossed systematically, so this needn't be a workable etch, and one step's rate isn't a film's etch rate.", "cluster_smiles": "F[Si:1](F)(F)[Ge:2]([SiH3])([SiH3])[SiH3]", "etchant_smiles": "[FH:3]", "numbered_atoms": "1 is the centre, 2 leaves it, and 3 or an atom like it attacks. Protons on N, O, S and halogens are free to move, so the names are of the starting forms.", "total_charge": 0, "method": {"search": "A learned potential (OrbMol-v2), with a correction for the solvent that we fitted to DFT, searched at random for the complexes, intermediates and saddles, with protons passing directly or by way of the other molecules. It kept only paths on which the named etchant breaks the named bond, though a water may bind the centre too, and which leave the cluster's other bonds whole. So an attack by another of the molecules, on another bond or on a capping group may be faster. Most of that search ran on a quicker network that we taught to copy the potential, which then refined the lowest. All structures are closed shells, so no path by way of radicals, or of the solid's own electrons and holes, was searched.", "structures_and_vibrations": "B3LYP-D4 in PySCF, in a C-PCM continuum of water with SMD's radii (but at least 2 Å for metals), then converged the lowest candidates, followed each saddle downhill to both its ends by relaxations in short steps, and gave the vibrations, by differences of its forces. Its basis is def2-SVP on H to F, and def2-TZVP on heavier atoms without the main groups' f functions, with diffuse functions on N, chalcogens and halogens. Every structure, vibration and energy here is from DFT or beyond. ", "energies": "Final energies are single points by PySCF, in the def2-TZVPD basis with density fitting, in SMD's continuum of water at 25 °C, with SMD18's radii for Br and I and at least 2 Å for each metal. Elements past Kr have def2's scalar-relativistic core potentials, and there is no other relativity, no spin–orbit coupling and no counterpoise correction. The second continuum is C-PCM, with 1.2 times the van der Waals radii (1.32 Å for H, and at least 2.4 Å for metals) and no surface tensions. The values in a vacuum are on the same structures. There most ions with two or more negative charges don't bind their last electrons, which only the basis holds in. CCSD(T) is a composite estimate of its basis limit in a vacuum, with ωB97M-V's solvation energy added: Hartree–Fock in quadruple zeta, MP2's correlation extrapolated from triple and quadruple zeta (both by PySCF), and Psi4's DLPNO-CCSD(T) less its local MP2 in triple zeta, with its normal cut-offs, but for a tight one on pairs and looser ones on triples. The bases are jun-cc-pV(n+d)Z for H, B to F and Al to Cl, cc-pwCVnZ for the d block, and aug-cc-pwCVnZ less its highest diffuse shell for the heavier p block, with core potentials from Cu on. The d block's outer cores and the heavier p block's d shells are correlated, and other cores are frozen. On 14 small reactions of ours, the local approximation was 0.014 eV (0.6% of their mean size) from canonical CCSD(T) on average, and at most 0.04 eV (3%), and bound every complex a little too weakly.", "charges_and_bond_orders": "Charges, Wiberg's bond orders (both in intrinsic atomic orbitals) and frontier levels are ωB97M-V's in SMD. Atoms are numbered by their lines in that point's own structure, and angles are in degrees.", "free_energies": "A free energy adds to each method's energy the zero-point and thermal terms of a rigid rotor and harmonic oscillator, with Grimme's free-rotor entropy for soft modes, at 1 mol/L. Each state is the lowest arrangement that was found for it, with no symmetry number or entropy of conformers, so values are for one bond. Changes of conformer and of hydrogen bonds, the moves of protons away from an intermediate's centre or within the reactants' and products' complexes, and a metal's uptake of water are all taken to be fast.", "barriers_and_rates": "The barrier is the largest rise in free energy along the path, from the separate reactants, their complex, or any intermediate that is reached before that rise's top. B3LYP-D4, with estimated thermal terms, judges which minima off the path are so reached. But where such a minimum seemed deep enough to raise the barrier, and its way in lay within about 30 kJ/mol of that top, ωB97M-V at 25 °C settles it for all methods. Every method's barrier is along the path that is lowest by ωB97M-V, which needn't be its own lowest. Rates are Eyring's, with no tunnelling or recrossing. The continuum is that of pure water at 25 °C at every temperature, which is a rough stand-in for a hot or concentrated bath, and its own entropy is counted in the energy. Bringing molecules together costs a gas's entropy here, so a barrier from the separate reactants probably grows too fast with temperature, by roughly 15 kJ/mol in 100 K, and these rates give no reliable activation energy."}, "known_errors": "These calculations missed their check against measurements, in every method. On 31 measured rates of molecules in water, ωB97M-V's barriers are 13 kJ/mol (17%) off on average, which is over a hundredfold in rate. It orders 49 of 53 clearly different pairs of molecules' rates rightly, but its differences are about as far off as the measured ones are large. Against 19 etch rates of Si, Ge and their compounds, each taken as one site's barrier, it's 27 kJ/mol (30%) off, and orders only 16 of 21 clear pairs rightly, so it doesn't predict selectivities. Its 22 activation energies are 30 kJ/mol (51%) too low on average. No molecule tested an oxidation, fluoride's attack on Si, or any bond of Si or Ge but Si–O, and nothing tested HfO₂, ZrO₂, a low-k film or any III–V compound but AlN. For bonds of Ge, ωB97M-V rightly makes SiGe slower than Si in TMAH, but with a barrier 40 kJ/mol (46%) too high. That of Ge in H₂O₂ is 57 (83%) too high, which wrongly makes it slower than Si there, though it really etches far faster. In our own tests, three new searches in place of the one, with an earlier and less thorough way of following them up, moved 102 barriers by 4 kJ/mol (6%) on average, 13 of them by over 10, and by at most 26. Converging and vibrating the structures again in a triple-zeta basis on every atom moved 21 smaller cases' barriers by 1.2 kJ/mol (1.4%) on average, and by at most 4. The forces leave out the grid's response. Adding it, on a finer grid, moved 34 structures' free energies by 0.3 kJ/mol on average (0.4% of a typical barrier), and by at most 3.", "separate_reactants": {"about": "The zero of every level is the cluster alone at 1 mol/L, and the etchant together with its waters at 1 mol/L, each in the continuum.", "cluster": {"centre": "Si2", "centre's_charge": 1.73, "centre's_neighbours": [{"atoms": "Si2–Ge5", "group": "Ge(Si)(Si)(Si), which leaves", "length_ang": 2.363, "bond_order": 0.93, "charge": -0.39}, {"atoms": "Si2–F1", "group": "F", "length_ang": 1.606, "bond_order": 0.65, "charge": -0.57, "hydrogen_bonds_accepted": 0, "angle_from_the_leaving_atom": 114}, {"atoms": "Si2–F3", "group": "F", "length_ang": 1.607, "bond_order": 0.65, "charge": -0.57, "hydrogen_bonds_accepted": 0, "angle_from_the_leaving_atom": 114}, {"atoms": "Si2–F4", "group": "F", "length_ang": 1.606, "bond_order": 0.65, "charge": -0.57, "hydrogen_bonds_accepted": 0, "angle_from_the_leaving_atom": 114}], "highest_filled_eV": -9.93, "lowest_empty_eV": 0.764}, "etchant_with_its_waters": {"molecules": "HF + 3 H₂O", "highest_filled_eV": -11.694}}, "mechanism": "associative: the centre takes a new group, and the bond breaks afterwards", "lowest_path_found": [{"point": "the reactants' complex", "molecules": "GeSi₄H₉F₃ + HF + 3 H₂O", "free_energy_at_25_C_kJ_per_mol": {"ωB97M-V": 27.5, "PBE0-D3(BJ)": 31.2, "r²SCAN-D4": 27.4, "LC-ωPBE-D3(BJ)": 29.6, "ωB97M-V in C-PCM": 32.0}, "energy_without_thermal_terms_by_ωB97M-V_kJ_per_mol": -25.4, "centre": "Si2", "centre's_charge": 1.71, "centre's_neighbours": [{"atoms": "Si2–Ge5", "group": "Ge(Si)(Si)(Si), which leaves", "length_ang": 2.366, "bond_order": 0.93, "charge": -0.37}, {"atoms": "Si2–F1", "group": "F", "length_ang": 1.607, "bond_order": 0.64, "charge": -0.57, "hydrogen_bonds_accepted": 0, "angle_from_the_leaving_atom": 117}, {"atoms": "Si2–F3", "group": "F", "length_ang": 1.619, "bond_order": 0.62, "charge": -0.58, "hydrogen_bonds_accepted": 0, "angle_from_the_leaving_atom": 108}, {"atoms": "Si2–F4", "group": "F", "length_ang": 1.605, "bond_order": 0.65, "charge": -0.57, "hydrogen_bonds_accepted": 0, "angle_from_the_leaving_atom": 119}]}, {"point": "saddle 1", "what": "Between the two ends of its descents, Si2–F9 forms and H22 moves from F9 to O11.", "unstable_mode_per_cm": "132i", "that_mode_mostly_changes": ["Si2–F9", "F9–H22", "O11–H22"], "free_energy_at_25_C_kJ_per_mol": {"ωB97M-V": 25.6, "PBE0-D3(BJ)": 29.7, "r²SCAN-D4": 24.0, "LC-ωPBE-D3(BJ)": 27.4, "ωB97M-V in C-PCM": 35.7}, "energy_without_thermal_terms_by_ωB97M-V_kJ_per_mol": -24.7, "note": "By ωB97M-V, with the thermal terms, it lies under a neighbouring minimum, and so is no barrier from that side.", "centre": "Si2", "centre's_charge": 1.71, "centre's_neighbours": [{"atoms": "Si2–Ge5", "group": "Ge(Si)(Si)(Si), which leaves", "length_ang": 2.369, "bond_order": 0.92, "charge": -0.35}, {"atoms": "Si2–F1", "group": "F", "length_ang": 1.616, "bond_order": 0.63, "charge": -0.57, "hydrogen_bonds_accepted": 1, "angle_from_the_leaving_atom": 121}, {"atoms": "Si2–F3", "group": "F", "length_ang": 1.609, "bond_order": 0.64, "charge": -0.57, "hydrogen_bonds_accepted": 0, "angle_from_the_leaving_atom": 121}, {"atoms": "Si2–F4", "group": "F", "length_ang": 1.634, "bond_order": 0.6, "charge": -0.6, "hydrogen_bonds_accepted": 0, "angle_from_the_leaving_atom": 104}, {"atoms": "Si2–F9", "group": "F", "length_ang": 2.416, "bond_order": 0.14, "charge": -0.61, "hydrogen_bonds_accepted": 1, "angle_from_the_leaving_atom": 80}], "other_changing_bonds": [{"atoms": "F9–H22", "length_ang": 1.167, "bond_order": 0.38}, {"atoms": "O11–H22", "length_ang": 1.18, "bond_order": 0.45}]}, {"point": "intermediate 1", "what": "an adduct", "molecules": "GeSi₄H₉F₄⁻ + H₃O⁺ + 2 H₂O", "free_energy_at_25_C_kJ_per_mol": {"ωB97M-V": 1.8, "PBE0-D3(BJ)": 4.8, "r²SCAN-D4": -0.8, "LC-ωPBE-D3(BJ)": 2.5, "ωB97M-V in C-PCM": 19.3}, "energy_without_thermal_terms_by_ωB97M-V_kJ_per_mol": -60.7, "centre": "Si2", "centre's_charge": 1.75, "centre's_neighbours": [{"atoms": "Si2–Ge5", "group": "Ge(Si)(Si)(Si), which leaves", "length_ang": 2.39, "bond_order": 0.86, "charge": -0.39}, {"atoms": "Si2–F1", "group": "F", "length_ang": 1.764, "bond_order": 0.44, "charge": -0.6, "hydrogen_bonds_accepted": 1, "angle_from_the_leaving_atom": 90}, {"atoms": "Si2–F3", "group": "F", "length_ang": 1.696, "bond_order": 0.52, "charge": -0.64, "hydrogen_bonds_accepted": 0, "angle_from_the_leaving_atom": 93}, {"atoms": "Si2–F4", "group": "F", "length_ang": 1.637, "bond_order": 0.61, "charge": -0.6, "hydrogen_bonds_accepted": 0, "angle_from_the_leaving_atom": 124}, {"atoms": "Si2–F9", "group": "F", "length_ang": 1.652, "bond_order": 0.58, "charge": -0.58, "hydrogen_bonds_accepted": 1, "angle_from_the_leaving_atom": 123}]}, {"point": "saddle 2", "what": "Between the two ends of its descents, Si2–Ge5 breaks.", "unstable_mode_per_cm": "82i", "that_mode_mostly_changes": ["Si2–Ge5"], "free_energy_at_25_C_kJ_per_mol": {"ωB97M-V": 62.5, "PBE0-D3(BJ)": 65.7, "r²SCAN-D4": 54.4, "LC-ωPBE-D3(BJ)": 84.6, "ωB97M-V in C-PCM": 80.4}, "energy_without_thermal_terms_by_ωB97M-V_kJ_per_mol": 9.2, "centre": "Si2", "centre's_charge": 2.12, "centre's_neighbours": [{"atoms": "Si2–Ge5", "group": "Ge(Si)(Si)(Si), which leaves", "length_ang": 3.246, "bond_order": 0.18, "charge": -0.62}, {"atoms": "Si2–F1", "group": "F", "length_ang": 1.598, "bond_order": 0.65, "charge": -0.58, "hydrogen_bonds_accepted": 0, "angle_from_the_leaving_atom": 175}, {"atoms": "Si2–F3", "group": "F", "length_ang": 1.582, "bond_order": 0.67, "charge": -0.55, "hydrogen_bonds_accepted": 0, "angle_from_the_leaving_atom": 77}, {"atoms": "Si2–F4", "group": "F", "length_ang": 1.581, "bond_order": 0.66, "charge": -0.55, "hydrogen_bonds_accepted": 0, "angle_from_the_leaving_atom": 74}, {"atoms": "Si2–F9", "group": "F", "length_ang": 1.582, "bond_order": 0.66, "charge": -0.56, "hydrogen_bonds_accepted": 0, "angle_from_the_leaving_atom": 83}], "other_imaginary_modes_counted_as_real_per_cm": ["88i"]}, {"point": "intermediate 2", "what": "an intermediate with the bond broken and a new group on the centre", "molecules": "SiF₄ + GeSi₃H₉⁻ + H₃O⁺ + 2 H₂O", "free_energy_at_25_C_kJ_per_mol": {"ωB97M-V": 53.5, "PBE0-D3(BJ)": 60.5, "r²SCAN-D4": 45.0, "LC-ωPBE-D3(BJ)": 79.9, "ωB97M-V in C-PCM": 68.3}, "energy_without_thermal_terms_by_ωB97M-V_kJ_per_mol": -3.7, "centre": "Si2", "centre's_charge": 2.17, "centre's_neighbours": [{"atoms": "Si2–Ge5", "group": "Ge(Si)(Si)(Si), which leaves", "length_ang": 4.138, "bond_order": 0, "charge": -0.59}, {"atoms": "Si2–F1", "group": "F", "length_ang": 1.583, "bond_order": 0.67, "charge": -0.56, "hydrogen_bonds_accepted": 0, "angle_from_the_leaving_atom": 91}, {"atoms": "Si2–F3", "group": "F", "length_ang": 1.572, "bond_order": 0.68, "charge": -0.55, "hydrogen_bonds_accepted": 0, "angle_from_the_leaving_atom": 64}, {"atoms": "Si2–F4", "group": "F", "length_ang": 1.575, "bond_order": 0.68, "charge": -0.56, "hydrogen_bonds_accepted": 0, "angle_from_the_leaving_atom": 163}, {"atoms": "Si2–F9", "group": "F", "length_ang": 1.572, "bond_order": 0.68, "charge": -0.55, "hydrogen_bonds_accepted": 0, "angle_from_the_leaving_atom": 60}]}, {"point": "saddle 3", "what": "Between the two ends of its descents, Si2–O11 forms and H24 moves from O10 to Ge5.", "unstable_mode_per_cm": "774i", "that_mode_mostly_changes": ["O10–H24", "Ge5–H24"], "free_energy_at_25_C_kJ_per_mol": {"ωB97M-V": 51.3, "PBE0-D3(BJ)": 57.4, "r²SCAN-D4": 38.0, "LC-ωPBE-D3(BJ)": 69.3, "ωB97M-V in C-PCM": 67.6}, "energy_without_thermal_terms_by_ωB97M-V_kJ_per_mol": 2.8, "note": "By ωB97M-V, with the thermal terms, it lies under a neighbouring minimum, and so is no barrier from that side.", "centre": "Si2", "centre's_charge": 2.11, "centre's_neighbours": [{"atoms": "Si2–Ge5", "group": "Ge(Si)(Si)(Si), which leaves", "length_ang": 4.209, "bond_order": 0, "charge": -0.49}, {"atoms": "Si2–F1", "group": "F", "length_ang": 1.599, "bond_order": 0.64, "charge": -0.57, "hydrogen_bonds_accepted": 0, "angle_from_the_leaving_atom": 175}, {"atoms": "Si2–F3", "group": "F", "length_ang": 1.597, "bond_order": 0.64, "charge": -0.57, "hydrogen_bonds_accepted": 0, "angle_from_the_leaving_atom": 60}, {"atoms": "Si2–F4", "group": "F", "length_ang": 1.624, "bond_order": 0.61, "charge": -0.6, "hydrogen_bonds_accepted": 0, "angle_from_the_leaving_atom": 87}, {"atoms": "Si2–F9", "group": "F", "length_ang": 1.598, "bond_order": 0.64, "charge": -0.57, "hydrogen_bonds_accepted": 0, "angle_from_the_leaving_atom": 65}, {"atoms": "Si2–O11", "group": "OH₂", "length_ang": 2.039, "bond_order": 0.32, "charge": -0.67, "hydrogen_bonds_accepted": 1, "angle_from_the_leaving_atom": 89}], "other_changing_bonds": [{"atoms": "Ge5–H24", "length_ang": 1.907, "bond_order": 0.46}, {"atoms": "O10–H24", "length_ang": 1.201, "bond_order": 0.43}]}, {"point": "the products' complex", "molecules": "SiH₂OF₄ + GeSi₃H₁₀ + 2 H₂O", "free_energy_at_25_C_kJ_per_mol": {"ωB97M-V": -70.3, "PBE0-D3(BJ)": -52.0, "r²SCAN-D4": -70.1, "LC-ωPBE-D3(BJ)": -62.5, "ωB97M-V in C-PCM": -61.2}, "energy_without_thermal_terms_by_ωB97M-V_kJ_per_mol": -121.8, "centre": "Si2", "centre's_charge": 2.09, "centre's_neighbours": [{"atoms": "Si2–Ge5", "group": "GeH(Si)(Si)(Si), which leaves", "length_ang": 4.31, "bond_order": 0, "charge": -0.13}, {"atoms": "Si2–F1", "group": "F", "length_ang": 1.618, "bond_order": 0.62, "charge": -0.59, "hydrogen_bonds_accepted": 0}, {"atoms": "Si2–F3", "group": "F", "length_ang": 1.615, "bond_order": 0.61, "charge": -0.58, "hydrogen_bonds_accepted": 0}, {"atoms": "Si2–F4", "group": "F", "length_ang": 1.653, "bond_order": 0.58, "charge": -0.62, "hydrogen_bonds_accepted": 0}, {"atoms": "Si2–F9", "group": "F", "length_ang": 1.616, "bond_order": 0.62, "charge": -0.59, "hydrogen_bonds_accepted": 0}, {"atoms": "Si2–O12", "group": "OH₂", "length_ang": 1.843, "bond_order": 0.45, "charge": -0.72, "hydrogen_bonds_accepted": 0}]}], "barrier": {"at_25_C_kJ_per_mol": {"ωB97M-V": 62.5, "PBE0-D3(BJ)": 65.7, "r²SCAN-D4": 55.1, "LC-ωPBE-D3(BJ)": 84.6, "ωB97M-V in C-PCM": 80.4}, "range_over_the_methods_kJ_per_mol": 29.5, "that_range_as_percent_of_ωB97M-V's_barrier": 47, "by_ωB97M-V_it_runs": "from the separate reactants to saddle 2", "its_parts_by_ωB97M-V_kJ_per_mol": {"energy_in_a_vacuum": 57.5, "the_continuum": -48.4, "zero_point_energy": 4.4, "thermal_enthalpy": 2.2, "minus_T_times_entropy": 46.8}, "the_same_rise_by_the_structures'_B3LYP-D4_kJ_per_mol": 96.9}, "rates": [{"celsius": 25, "barrier_by_ωB97M-V_kJ_per_mol": 62.5, "log10_of_the_rate_per_second_with_1_mol_per_L_of_etchant": {"ωB97M-V": 1.8, "PBE0-D3(BJ)": 1.3, "r²SCAN-D4": 3.1, "LC-ωPBE-D3(BJ)": -2.0, "ωB97M-V in C-PCM": -1.3}, "log10_of_the_dilute_rate_constant_from_the_separate_reactants_by_ωB97M-V_L_per_mol_s": 1.8}, {"celsius": 80, "barrier_by_ωB97M-V_kJ_per_mol": 71.9, "log10_of_the_rate_per_second_with_1_mol_per_L_of_etchant": {"ωB97M-V": 2.2, "PBE0-D3(BJ)": 1.8, "r²SCAN-D4": 3.4, "LC-ωPBE-D3(BJ)": -1.0, "ωB97M-V in C-PCM": -0.4}}], "another_path": {"mechanism": "associative: the centre takes a new group, and the bond breaks afterwards", "points": ["the reactants' complex", {"point": "saddle 4", "what": "Between the two ends of its descents, Si2–F9 forms, Si2–O12 forms and H22 moves from F9 to O11.", "unstable_mode_per_cm": "154i", "that_mode_mostly_changes": ["Si2–F9", "O11–H22", "F9–H22"], "free_energy_at_25_C_kJ_per_mol": {"ωB97M-V": 55.1, "PBE0-D3(BJ)": 65.2, "r²SCAN-D4": 54.9, "LC-ωPBE-D3(BJ)": 59.8, "ωB97M-V in C-PCM": 69.5}, "energy_without_thermal_terms_by_ωB97M-V_kJ_per_mol": -3.0, "centre": "Si2", "centre's_charge": 1.68, "centre's_neighbours": [{"atoms": "Si2–Ge5", "group": "Ge(Si)(Si)(Si), which leaves", "length_ang": 2.404, "bond_order": 0.87, "charge": -0.34}, {"atoms": "Si2–F1", "group": "F", "length_ang": 1.636, "bond_order": 0.6, "charge": -0.59, "hydrogen_bonds_accepted": 0, "angle_from_the_leaving_atom": 155}, {"atoms": "Si2–F3", "group": "F", "length_ang": 1.675, "bond_order": 0.54, "charge": -0.59, "hydrogen_bonds_accepted": 1, "angle_from_the_leaving_atom": 96}, {"atoms": "Si2–F4", "group": "F", "length_ang": 1.644, "bond_order": 0.57, "charge": -0.61, "hydrogen_bonds_accepted": 0, "angle_from_the_leaving_atom": 103}, {"atoms": "Si2–F9", "group": "FH", "length_ang": 2.339, "bond_order": 0.16, "charge": -0.56, "hydrogen_bonds_accepted": 0, "angle_from_the_leaving_atom": 81}, {"atoms": "Si2–O12", "group": "OH₂", "length_ang": 2.092, "bond_order": 0.3, "charge": -0.69, "hydrogen_bonds_accepted": 0, "angle_from_the_leaving_atom": 88}], "other_changing_bonds": [{"atoms": "F9–H22", "length_ang": 1.096, "bond_order": 0.45}, {"atoms": "O11–H22", "length_ang": 1.261, "bond_order": 0.37}]}, {"point": "intermediate 3", "what": "an adduct", "molecules": "GeSi₄H₁₁OF₄⁻ + H₃O⁺ + H₂O", "free_energy_at_25_C_kJ_per_mol": {"ωB97M-V": 29.8, "PBE0-D3(BJ)": 38.4, "r²SCAN-D4": 26.5, "LC-ωPBE-D3(BJ)": 34.3, "ωB97M-V in C-PCM": 55.2}, "energy_without_thermal_terms_by_ωB97M-V_kJ_per_mol": -40.4, "centre": "Si2", "centre's_charge": 1.75, "centre's_neighbours": [{"atoms": "Si2–Ge5", "group": "Ge(Si)(Si)(Si), which leaves", "length_ang": 2.45, "bond_order": 0.76, "charge": -0.39}, {"atoms": "Si2–F1", "group": "F", "length_ang": 1.687, "bond_order": 0.52, "charge": -0.64, "hydrogen_bonds_accepted": 0, "angle_from_the_leaving_atom": 91}, {"atoms": "Si2–F3", "group": "F", "length_ang": 1.697, "bond_order": 0.51, "charge": -0.6, "hydrogen_bonds_accepted": 1, "angle_from_the_leaving_atom": 96}, {"atoms": "Si2–F4", "group": "F", "length_ang": 1.677, "bond_order": 0.54, "charge": -0.63, "hydrogen_bonds_accepted": 0, "angle_from_the_leaving_atom": 171}, {"atoms": "Si2–F9", "group": "F", "length_ang": 1.751, "bond_order": 0.45, "charge": -0.59, "hydrogen_bonds_accepted": 1, "angle_from_the_leaving_atom": 90}, {"atoms": "Si2–O12", "group": "OH₂", "length_ang": 2.055, "bond_order": 0.31, "charge": -0.68, "hydrogen_bonds_accepted": 0, "angle_from_the_leaving_atom": 88}]}, {"point": "saddle 5", "what": "Between the two ends of its descents, Si2–Ge5 breaks.", "unstable_mode_per_cm": "49i", "that_mode_mostly_changes": ["Si2–Ge5"], "free_energy_at_25_C_kJ_per_mol": {"ωB97M-V": 71.3, "PBE0-D3(BJ)": 81.2, "r²SCAN-D4": 64.4, "LC-ωPBE-D3(BJ)": 92.7, "ωB97M-V in C-PCM": 99.1}, "energy_without_thermal_terms_by_ωB97M-V_kJ_per_mol": 1.0, "centre": "Si2", "centre's_charge": 2.02, "centre's_neighbours": [{"atoms": "Si2–Ge5", "group": "Ge(Si)(Si)(Si), which leaves", "length_ang": 3.236, "bond_order": 0.17, "charge": -0.6}, {"atoms": "Si2–F1", "group": "F", "length_ang": 1.644, "bond_order": 0.58, "charge": -0.6, "hydrogen_bonds_accepted": 0, "angle_from_the_leaving_atom": 79}, {"atoms": "Si2–F3", "group": "F", "length_ang": 1.644, "bond_order": 0.57, "charge": -0.61, "hydrogen_bonds_accepted": 0, "angle_from_the_leaving_atom": 85}, {"atoms": "Si2–F4", "group": "F", "length_ang": 1.644, "bond_order": 0.57, "charge": -0.6, "hydrogen_bonds_accepted": 0, "angle_from_the_leaving_atom": 78}, {"atoms": "Si2–F9", "group": "F", "length_ang": 1.626, "bond_order": 0.59, "charge": -0.6, "hydrogen_bonds_accepted": 0, "angle_from_the_leaving_atom": 177}, {"atoms": "Si2–O12", "group": "OH₂", "length_ang": 1.837, "bond_order": 0.44, "charge": -0.68, "hydrogen_bonds_accepted": 0, "angle_from_the_leaving_atom": 85}]}, {"point": "intermediate 4", "what": "an intermediate with the bond broken and a new group on the centre", "molecules": "SiH₂OF₄ + GeSi₃H₉⁻ + H₃O⁺ + H₂O", "free_energy_at_25_C_kJ_per_mol": {"ωB97M-V": 47.2, "PBE0-D3(BJ)": 50.3, "r²SCAN-D4": 35.9, "LC-ωPBE-D3(BJ)": 65.2, "ωB97M-V in C-PCM": 74.5}, "energy_without_thermal_terms_by_ωB97M-V_kJ_per_mol": -17.4, "centre": "Si2", "centre's_charge": 2.1, "centre's_neighbours": [{"atoms": "Si2–Ge5", "group": "Ge(Si)(Si)(Si), which leaves", "length_ang": 4.345, "bond_order": 0, "charge": -0.62}, {"atoms": "Si2–F1", "group": "F", "length_ang": 1.615, "bond_order": 0.62, "charge": -0.59, "hydrogen_bonds_accepted": 0, "angle_from_the_leaving_atom": 66}, {"atoms": "Si2–F3", "group": "F", "length_ang": 1.649, "bond_order": 0.58, "charge": -0.62, "hydrogen_bonds_accepted": 0, "angle_from_the_leaving_atom": 134}, {"atoms": "Si2–F4", "group": "F", "length_ang": 1.615, "bond_order": 0.62, "charge": -0.59, "hydrogen_bonds_accepted": 0, "angle_from_the_leaving_atom": 133}, {"atoms": "Si2–F9", "group": "F", "length_ang": 1.612, "bond_order": 0.62, "charge": -0.59, "hydrogen_bonds_accepted": 0, "angle_from_the_leaving_atom": 67}, {"atoms": "Si2–O12", "group": "OH₂", "length_ang": 1.863, "bond_order": 0.43, "charge": -0.68, "hydrogen_bonds_accepted": 0, "angle_from_the_leaving_atom": 47}]}, {"point": "saddle 6", "what": "Between the two ends of its descents, H23 moves from O10 to Ge5.", "unstable_mode_per_cm": "800i", "that_mode_mostly_changes": ["O10–H23", "Ge5–H23"], "free_energy_at_25_C_kJ_per_mol": {"ωB97M-V": 42.0, "PBE0-D3(BJ)": 44.0, "r²SCAN-D4": 26.2, "LC-ωPBE-D3(BJ)": 56.4, "ωB97M-V in C-PCM": 61.9}, "energy_without_thermal_terms_by_ωB97M-V_kJ_per_mol": -11.2, "note": "By ωB97M-V, with the thermal terms, it lies under a neighbouring minimum, and so is no barrier from that side.", "centre": "Si2", "centre's_charge": 2.1, "centre's_neighbours": [{"atoms": "Si2–Ge5", "group": "Ge(Si)(Si)(Si), which leaves", "length_ang": 4.509, "bond_order": 0, "charge": -0.52}, {"atoms": "Si2–F1", "group": "F", "length_ang": 1.613, "bond_order": 0.62, "charge": -0.59, "hydrogen_bonds_accepted": 0, "angle_from_the_leaving_atom": 63}, {"atoms": "Si2–F3", "group": "F", "length_ang": 1.647, "bond_order": 0.58, "charge": -0.61, "hydrogen_bonds_accepted": 0, "angle_from_the_leaving_atom": 133}, {"atoms": "Si2–F4", "group": "F", "length_ang": 1.614, "bond_order": 0.62, "charge": -0.59, "hydrogen_bonds_accepted": 0, "angle_from_the_leaving_atom": 133}, {"atoms": "Si2–F9", "group": "F", "length_ang": 1.611, "bond_order": 0.62, "charge": -0.59, "hydrogen_bonds_accepted": 0, "angle_from_the_leaving_atom": 68}, {"atoms": "Si2–O12", "group": "OH₂", "length_ang": 1.874, "bond_order": 0.42, "charge": -0.68, "hydrogen_bonds_accepted": 0, "angle_from_the_leaving_atom": 48}], "other_changing_bonds": [{"atoms": "Ge5–H23", "length_ang": 1.915, "bond_order": 0.46}, {"atoms": "O10–H23", "length_ang": 1.205, "bond_order": 0.43}]}, "the products' complex"], "barrier_at_25_C_kJ_per_mol": {"ωB97M-V": 71.3, "PBE0-D3(BJ)": 81.2, "r²SCAN-D4": 65.2, "LC-ωPBE-D3(BJ)": 92.7, "ωB97M-V in C-PCM": 99.1}}, "net_reaction": {"about": "That bond's reaction with the neutral reagent, between separate molecules in the continuum with no explicit water, each at 1 mol/L but for water, which is pure. Against eight measured equilibria, ωB97M-V's net reactions are 28 kJ/mol (109%) too favourable for the four in which HF replaces a borate's OH, and 6 (47%) off on average for the rest. Against the NBS tables (Wagman et al., J. Phys. Chem. Ref. Data 11, Suppl. 2, 1982), ωB97M-V in SMD hydrates a lone HF 14 kJ/mol (43%) too weakly, and a water 4 kJ/mol (16%) too strongly, which by itself makes the side with HF too high.", "smiles": "F + F[Si](F)(F)[Ge]([SiH3])([SiH3])[SiH3] >> F[Si](F)(F)F + [SiH3][GeH]([SiH3])[SiH3]", "free_energy_at_25_C_kJ_per_mol": {"ωB97M-V": -104.4, "PBE0-D3(BJ)": -90.8, "r²SCAN-D4": -109.5, "LC-ωPBE-D3(BJ)": -92.3, "CCSD(T)": -109.4, "ωB97M-V in C-PCM": -107.3}, "energy_without_thermal_terms_by_ωB97M-V_kJ_per_mol": -90.8}, "other_saddles_or_held_points": {"about": "These are the structures' own B3LYP-D4 energies, with no thermal terms, above the reactants' complex. None is on the paths above.", "list": [{"between": ["the products' complex", "intermediate 3"], "is_a_saddle": true, "energy_kJ_per_mol": 73.5, "changing_bonds_ang": ["Si–Ge 3.35", "O–H 1.09", "O–H 1.37"]}]}, "starts_in_the_search": 8091, "doubts": ["Some of these results are doubtful; see the notes after them."], "series": ["SiF₃ bound to a larger piece of Si or SiGe, in which what changes is the group that leaves", "SiF₃–Ge(SiH₃)₃ with each etchant"], "structures_ang": {"the separate cluster": ["F 2.058 0.476 2.458", "Si 2.004 -0.116 0.966", "F 2.585 -1.608 1.106", "F 3.147 0.687 0.173", "Ge -0.124 0.006 -0.054", "Si -0.904 2.239 0.319", "Si -1.477 -1.647 1.029", "Si 0.245 -0.470 -2.372", "H -2.232 2.390 -0.324", "H 0.051 3.207 -0.275", "H -1.024 2.487 1.777", "H -1.563 -1.350 2.480", "H -2.834 -1.613 0.431", "H -0.876 -2.989 0.828", "H -1.061 -0.440 -3.075", "H 0.857 -1.814 -2.514", "H 1.148 0.554 -2.952"], "the reactants' complex": ["F -2.241 -1.104 0.612", "Si -1.699 0.033 -0.386", "F -2.999 0.301 -1.314", "F -1.614 1.392 0.465", "Ge 0.114 -0.542 -1.792", "Si 0.585 -2.849 -1.369", "Si 1.982 0.866 -1.295", "Si -0.680 -0.202 -4.025", "F -0.386 2.342 4.139", "O 1.233 2.108 2.359", "O -1.239 -0.284 3.727", "O 0.374 -0.289 1.526", "H -0.649 -3.657 -1.535", "H 1.094 -3.006 0.017", "H 1.614 -3.320 -2.328", "H 2.840 0.234 -0.264", "H 2.773 1.060 -2.536", "H 1.510 2.186 -0.806", "H 0.399 -0.545 -4.985", "H -1.860 -1.065 -4.286", "H -1.065 1.220 -4.215", "H 1.098 2.756 1.648", "H 0.299 2.288 3.383", "H -2.177 -0.329 3.485", "H -1.084 0.651 3.971", "H 1.008 1.219 1.965", "H 0.978 -1.047 1.524", "H -0.212 -0.416 2.316"], "saddle 1": ["F -1.124 -0.657 -2.517", "Si -1.722 0.518 -1.582", "F -1.812 1.865 -2.456", "F -3.295 0.077 -1.613", "Ge -1.201 0.615 0.727", "Si 0.365 2.368 1.140", "Si -3.289 0.971 1.844", "Si -0.345 -1.532 1.348", "F 0.600 1.170 -1.705", "O 0.939 -2.712 -2.191", "O 2.285 -0.463 -1.720", "O 3.611 -0.478 0.594", "H 0.113 3.519 0.240", "H 0.198 2.826 2.546", "H 1.756 1.885 0.972", "H -4.183 -0.199 1.651", "H -3.048 1.158 3.298", "H -3.962 2.183 1.310", "H -1.219 -2.600 0.800", "H 1.033 -1.719 0.838", "H -0.334 -1.630 2.830", "H 1.438 0.358 -1.697", "H 0.913 -3.354 -1.463", "H 0.037 -2.352 -2.241", "H 1.840 -1.351 -1.842", "H 2.770 -0.479 -0.845", "H 3.147 0.088 1.233", "H 4.489 -0.075 0.502"], "intermediate 1": ["F -1.991 0.337 0.742", "Si -1.512 -1.331 1.055", "F -1.081 -2.929 1.424", "F -3.096 -1.741 0.988", "Ge -0.061 -1.266 -0.843", "Si 2.046 -0.361 -0.166", "Si -0.965 0.136 -2.551", "Si 0.325 -3.476 -1.663", "F -1.042 -0.851 2.564", "O 0.612 3.554 -0.376", "O -0.689 2.433 1.520", "O 0.751 1.233 3.246", "H 2.594 -1.129 0.984", "H 1.909 1.059 0.244", "H 3.026 -0.432 -1.282", "H -2.394 -0.190 -2.798", "H -0.875 1.567 -2.155", "H -0.222 -0.036 -3.828", "H 1.074 -3.441 -2.948", "H -0.961 -4.184 -1.898", "H 1.121 -4.265 -0.686", "H -1.221 1.668 1.158", "H 0.145 4.341 -0.701", "H 0.675 2.963 -1.145", "H -0.035 2.016 2.201", "H -0.163 2.866 0.748", "H 1.682 1.113 2.999", "H 0.345 0.348 3.168"], "saddle 2": ["F -3.929 -0.826 -2.447", "Si -2.663 -0.206 -1.696", "F -2.640 1.282 -2.234", "F -1.491 -1.135 -2.209", "Ge 0.073 0.989 -0.422", "Si 0.531 2.407 -2.309", "Si 2.009 -0.423 -0.674", "Si 0.956 2.451 1.275", "F -3.079 -0.349 -0.177", "O -1.120 -1.210 1.770", "O -1.222 -3.253 0.255", "O 0.964 -1.211 3.226", "H 1.925 2.943 -2.392", "H 0.298 1.691 -3.599", "H -0.360 3.606 -2.342", "H 1.888 -1.310 -1.872", "H 3.328 0.269 -0.827", "H 2.188 -1.353 0.484", "H 0.047 3.605 1.550", "H 2.293 3.058 0.985", "H 1.116 1.753 2.588", "H -1.010 -0.461 1.120", "H -1.139 -2.070 1.193", "H -0.267 -1.219 2.361", "H -0.555 -3.165 -0.447", "H -1.017 -4.094 0.696", "H 1.719 -1.480 2.676", "H 1.156 -0.289 3.470"], "intermediate 2": ["F 1.613 3.155 -0.399", "Si 0.405 2.648 -1.289", "F -0.720 2.227 -0.275", "F -0.031 3.885 -2.162", "Ge 0.758 -1.163 0.283", "Si 0.475 0.125 2.307", "Si 3.128 -0.784 0.082", "Si 0.908 -3.297 1.395", "F 0.990 1.483 -2.167", "O -1.921 -0.562 -1.399", "O -3.240 0.173 0.672", "O -1.640 1.640 -2.769", "H -0.975 0.241 2.679", "H 1.139 -0.391 3.545", "H 0.947 1.537 2.172", "H 3.948 -1.057 1.305", "H 3.746 -1.622 -0.993", "H 3.441 0.629 -0.291", "H 1.260 -4.407 0.455", "H -0.400 -3.702 2.000", "H 1.901 -3.402 2.510", "H -0.992 -0.785 -1.007", "H -2.486 -0.288 -0.581", "H -1.820 0.265 -1.980", "H -2.620 0.219 1.420", "H -3.927 -0.455 0.951", "H -1.431 1.521 -3.711", "H -2.456 2.167 -2.755"], "saddle 3": ["F -1.720 3.544 -2.218", "Si -1.091 2.192 -1.643", "F 0.444 1.913 -1.986", "F -1.713 1.188 -2.757", "Ge 0.834 -1.164 0.017", "Si 1.961 -2.989 1.103", "Si -1.404 -2.049 -0.039", "Si 1.521 -1.510 -2.260", "F -1.826 1.535 -0.385", "O 0.877 1.477 1.642", "O -0.262 3.360 -0.192", "O -1.188 0.833 3.127", "H 1.515 -3.148 2.520", "H 1.759 -4.321 0.457", "H 3.439 -2.781 1.161", "H -2.123 -1.738 1.235", "H -2.228 -1.457 -1.132", "H -1.503 -3.531 -0.208", "H 1.653 -2.948 -2.644", "H 0.566 -0.910 -3.235", "H 2.850 -0.890 -2.539", "H 0.605 2.210 1.047", "H 0.076 1.287 2.232", "H 0.931 0.497 0.949", "H -1.899 1.494 3.135", "H -0.887 3.852 0.375", "H -1.589 0.044 2.726", "H 0.403 4.011 -0.487"], "the products' complex": ["F 2.782 3.652 0.166", "Si 1.807 2.366 0.277", "F 0.701 2.008 -0.845", "F 0.706 3.189 1.195", "Ge -1.116 -0.758 0.803", "Si -2.028 -2.907 0.290", "Si -2.397 0.934 -0.299", "Si -1.106 -0.379 3.162", "F 2.122 1.299 1.449", "O 0.172 -0.925 -2.915", "O 2.495 -0.835 -1.553", "O 3.002 1.497 -0.825", "H -2.057 -3.126 -1.181", "H -3.418 -3.005 0.806", "H -1.219 -3.989 0.910", "H -2.146 2.279 0.275", "H -2.092 0.965 -1.755", "H -3.843 0.623 -0.139", "H -0.264 -1.389 3.857", "H -2.489 -0.472 3.699", "H -0.573 0.974 3.471", "H -0.392 -0.154 -2.739", "H 0.301 -0.921 -3.876", "H 1.636 -0.860 -2.055", "H 0.342 -0.726 0.302", "H 2.347 -1.386 -0.768", "H 2.786 0.505 -1.128", "H 3.942 1.542 -0.582"], "saddle 4": ["F -1.845 -1.993 1.669", "Si -0.589 -0.981 1.393", "F 0.278 -2.144 0.556", "F 0.178 -1.145 2.838", "Ge 0.509 0.924 0.424", "Si 1.661 2.128 2.145", "Si 2.194 0.176 -1.099", "Si -0.962 2.393 -0.749", "F -1.928 -0.692 -0.503", "O 0.481 -3.264 -1.982", "O -1.201 -1.345 -2.648", "O -1.953 0.346 2.261", "H 2.730 1.289 2.750", "H 0.726 2.537 3.228", "H 2.292 3.355 1.589", "H 3.046 1.325 -1.510", "H 3.071 -0.843 -0.466", "H 1.594 -0.409 -2.325", "H -0.322 3.726 -0.920", "H -1.267 1.859 -2.101", "H -2.237 2.587 -0.013", "H -1.578 -0.980 -1.501", "H 0.102 -4.155 -2.033", "H 0.481 -3.039 -1.031", "H -0.694 -0.624 -3.057", "H -0.549 -2.097 -2.500", "H -1.630 1.142 2.718", "H -2.587 -0.075 2.867"], "intermediate 3": ["F -0.401 -2.916 0.001", "Si -1.029 -1.451 -0.550", "F -1.833 -1.115 0.907", "F -2.347 -2.258 -1.200", "Ge 1.046 -0.294 0.049", "Si 1.122 0.199 2.386", "Si 3.003 -1.601 -0.380", "Si 1.410 1.788 -1.071", "F -1.631 0.004 -1.317", "O -2.822 1.135 2.001", "O -2.553 2.130 -0.226", "O -0.179 -1.890 -2.368", "H 0.871 -1.024 3.199", "H 0.089 1.203 2.766", "H 2.442 0.746 2.808", "H 4.251 -0.901 0.038", "H 2.960 -2.897 0.351", "H 3.140 -1.914 -1.830", "H 2.740 2.381 -0.757", "H 1.339 1.618 -2.550", "H 0.380 2.798 -0.694", "H -2.208 1.506 2.657", "H -2.464 0.246 1.777", "H -2.672 1.776 0.802", "H -1.878 2.834 -0.239", "H -0.809 -2.309 -2.982", "H -2.171 1.344 -0.723", "H 0.205 -1.140 -2.855"], "saddle 5": ["F 2.566 1.728 -0.311", "Si 1.626 1.221 -1.560", "F 2.209 -0.313 -1.461", "F 0.616 2.509 -1.409", "Ge -0.181 0.377 0.987", "Si 0.775 -0.177 3.128", "Si -2.370 -0.553 1.383", "Si -0.763 2.650 1.489", "F 2.515 1.740 -2.819", "O 0.058 -2.116 -2.911", "O 0.640 -2.426 -0.453", "O 0.278 0.492 -2.572", "H -0.013 0.229 4.334", "H 2.123 0.445 3.310", "H 0.996 -1.649 3.276", "H -3.323 -0.216 0.281", "H -3.056 -0.128 2.643", "H -2.338 -2.048 1.432", "H -1.456 2.824 2.803", "H -1.687 3.234 0.472", "H 0.426 3.550 1.542", "H -0.821 -2.424 -3.192", "H 0.694 -2.497 -3.541", "H 0.001 -2.997 0.018", "H 0.514 -1.478 -0.101", "H 0.383 -2.402 -1.454", "H 0.183 -0.497 -2.731", "H -0.595 0.921 -2.584"], "intermediate 4": ["F 1.250 -1.263 -2.161", "Si 1.782 -2.347 -1.090", "F 1.729 -3.593 -2.170", "F 3.378 -2.486 -0.882", "Ge -1.164 0.429 0.488", "Si -2.739 2.227 0.744", "Si -1.918 -0.941 2.312", "Si -2.263 -0.712 -1.322", "F 0.719 -3.048 -0.102", "O 1.320 2.414 -0.034", "O 3.497 1.052 -0.227", "O 1.877 -0.994 0.187", "H -4.170 1.814 0.866", "H -2.685 3.173 -0.412", "H -2.448 3.051 1.956", "H -3.391 -1.196 2.350", "H -1.579 -0.334 3.635", "H -1.274 -2.288 2.304", "H -1.729 -2.091 -1.533", "H -3.742 -0.872 -1.168", "H -2.069 0.002 -2.620", "H 1.095 2.841 -0.884", "H 0.586 1.695 0.153", "H 3.944 1.074 -1.091", "H 4.179 1.251 0.437", "H 2.219 1.930 -0.144", "H 2.572 -0.286 0.042", "H 1.023 -0.503 0.363"], "saddle 6": ["F 1.334 -1.080 -2.191", "Si 1.827 -2.267 -1.216", "F 1.799 -3.405 -2.406", "F 3.413 -2.434 -0.969", "Ge -1.267 0.558 0.451", "Si -2.974 2.187 0.899", "Si -1.655 -0.946 2.285", "Si -2.265 -0.623 -1.389", "F 0.734 -3.043 -0.323", "O 1.197 2.364 -0.126", "O 3.505 1.004 -0.081", "O 1.900 -1.026 0.187", "H -4.333 1.607 1.114", "H -3.106 3.164 -0.221", "H -2.661 2.985 2.120", "H -3.067 -1.422 2.370", "H -1.349 -0.297 3.593", "H -0.803 -2.167 2.209", "H -3.709 -0.942 -1.185", "H -2.187 0.177 -2.646", "H -1.587 -1.919 -1.672", "H 1.032 2.682 -1.033", "H 0.326 1.567 0.118", "H 4.041 1.021 -0.892", "H 4.113 1.212 0.648", "H 2.083 1.897 -0.139", "H 2.599 -0.301 0.104", "H 1.059 -0.556 0.389"]}, "notes_on_the_results": {"doubts": ["The structures' own method gives a barrier 34 kJ/mol higher, so ωB97M-V's own saddle may lie elsewhere."]}, "run_times": ["search by a learned potential (OrbMol-v2) plus a model of solvation (28 atoms): 707 s on 32 vCPUs (Intel Xeon).", "convergence of saddles, with the descents to their ends, by B3LYP-D4 in C-PCM water, in PySCF, 9 runs (28 atoms): 469 to 2,017 s each on 16 vCPUs (AMD EPYC, Intel Xeon).", "relaxation of the lowest candidates by B3LYP-D4 in C-PCM water, in PySCF, 8 runs (28 atoms): 65 to 793 s each on 16 vCPUs (AMD EPYC, Intel Xeon).", "vibrations by B3LYP-D4 in C-PCM water, in PySCF, 13 runs (28 atoms): 540 to 1,154 s each on 32 vCPUs (AMD EPYC, Intel Xeon).", "def2-TZVPD single points in PySCF, in four functionals in SMD water, and in ωB97M-V also in C-PCM and a vacuum, 16 runs (28 atoms): 593 to 975 s each on 8 vCPUs (AMD EPYC, Intel Xeon).", "search by a learned potential (OrbMol-v2) plus a model of solvation, 3 runs (11 to 17 atoms): 23 to 238 s each on 16 vCPUs (AMD EPYC).", "relaxation of the lowest candidates by B3LYP-D4 in C-PCM water, in PySCF (17 atoms): 310 s on 8 vCPUs (AMD EPYC).", "vibrations by B3LYP-D4 in C-PCM water, in PySCF, 2 runs (14 to 17 atoms): 105 to 290 s each on 16 vCPUs (AMD EPYC).", "relaxation of the lowest candidates by B3LYP-D4 in C-PCM water, in PySCF, 4 runs (2 to 14 atoms): 12 to 117 s each on 4 vCPUs (AMD EPYC, Intel Xeon).", "vibrations by B3LYP-D4 in C-PCM water, in PySCF, 3 runs (2 to 11 atoms): 7 to 113 s each on 4 vCPUs (AMD EPYC).", "search by a learned potential (OrbMol-v2) plus a model of solvation, 2 runs (2 to 5 atoms): 11 to 22 s each on 4 vCPUs (AMD EPYC, Intel Xeon).", "def2-TZVPD single points in PySCF, in four functionals in SMD water, and in ωB97M-V also in C-PCM and a vacuum, 5 runs (2 to 17 atoms): 11 to 271 s each on 4 vCPUs (AMD EPYC, Intel Xeon)."]}